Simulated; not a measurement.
{"title": "Selective deposition: binding and first reactions of C₆H₆ [benzene] on bare Mo(110)", "notation": "A star marks what is bound to the surface.", "series": [{"series": "Selective deposition: C₆H₆ [benzene] on each surface", "what_changes": "the surface"}, {"series": "Selective deposition: each inhibitor on bare Mo(110)", "what_changes": "the inhibitor"}], "method": {"slab": "The slab was cut from the bulk crystal, with 4 atomic layers. The lowest 2 are held at the bulk's places. For this record DFT relaxed all but the 32 held atoms of the slab's 64 (Mo₆₄), in a periodic cell of 10.89 by 10.89 Å at 109° (1.12 nm²) that is 25 Å high.", "dft": "Plane-wave PAW DFT, with a cutoff of 510 eV (around which the plane waves fade out), a 3×3 mesh of k-points centred on Γ, Gaussian smearing of 0.2 eV and a dipole correction. Each gas is one molecule in a box, at the same cutoff. Structures were converged on r²SCAN+rVV10's own forces, to 0.03 eV/Å unless a doubt says otherwise, by our optimiser, in which a learned potential only chooses the next point. Each energy is then a single point with a search for lower electronic states, magnetic ones included. The values in optB88-vdW, rev-vdW-DF2 and RPBE are such single points on r²SCAN+rVV10's structures, and not those methods' own minima or saddles. RPBE has no dispersion term, so can put a state that dispersion binds, as it does a large adsorbed molecule, far too high.", "search_for_poses": "Poses of the whole molecule were proposed by the learned potential PET-MAD-S 1.6.0 and another learned potential, from 240 starts and by brief heating. DFT relaxed 5 of the lowest. The bound state is the lowest that stayed whole, of those and of the reactions' own starts, and a lower one may exist.", "search_for_reactions": "The sorts of reaction were chosen by rule, from the molecule's groups and the face's sites. Each was searched with the potential PET-MAD (PET-MAD-S 1.6, learned from r²SCAN without spin), with D3(BJ) added, from many docked starts at a few sites of each kind and from the lowest poses, by climbing from half-made bonds and by driving them. DFT followed the likeliest paths of the likeliest sorts, going by their tops and by how firmly their products are held. A product is its own path's, and a lower one may lie at another site. A saddle has a negative curvature in DFT, and was followed down on both sides. No barrier was searched for between the gas, the bound state and a path's own start. A lower path, or another reaction altogether, may exist.", "warnings": "The optimiser's points go through the program's interface for dynamics, which can warn of a trajectory's energy whenever the search jumps to an unrelated structure. A real change of electronic state at a given structure shows against its single point, and is then listed as a doubt.", "states": "All of these are r²SCAN+rVV10's, unless a key names another method. An atom's number is its place in the cell, and a bonded neighbour is any atom within about 1.3 times the sum of the covalent radii, which at a saddle can be a mere contact. Energies count from the surface before the step, with any arriving gas far away. An imaginary wavenumber is from DFT's curvature along a direction that the optimiser's model gave, so its size is a lower limit. Where a molecule has no bound empty level, its LUMO is a state of its box. A d band's centre is taken from 10 eV below the Fermi level to 5 eV above. The dipole is the whole cell's, and is positive where its positive end is on top. Lists of vibrations hold the other atoms still, and so can give a smaller imaginary one. Positions are those of the molecule and the atoms that hold it, with the vacuum along +z."}, "known_errors": ["This method's transition states missed our check against measurements: r²SCAN+rVV10 put 18 of 19, mostly of small molecules on silicon and metals, lower against the gas than experiments do, and was off by 0.38 eV on average (76% of their mean size, or 3.7 decades in a rate at 250 °C), and rev-vdW-DF2 by 0.30 eV (59%). A second check judged r²SCAN+rVV10's mean errors by pass marks that we fixed beforehand. Its measurements are mostly of small molecules, and its desorptions mostly of weakly bound ones, near 200 K. The 55 free-energy barriers to desorption from metals were 22% off, mostly too high, which passes, but is no better than guessing one value for all (rev-vdW-DF2 was 30% off, mostly too low, and misses). Without Au and Ag r²SCAN+rVV10's error is 32%, which would miss. The 31 on bare oxides and graphite were 18% off, which passes (rev-vdW-DF2 was 29% off, and misses). The 20 prefactors of desorption were 1.5 decades off, mostly too high, which only just passes, but is no better than guessing one value for all. The 16 free-energy barriers to a first reaction on metals were 26% off, mostly too low, which misses (rev-vdW-DF2 was 26% off, mostly too low, and misses). The 14 free-energy barriers to a layer's decomposition on metals were 51% off, mostly too high, which misses, and is no better than guessing one value for all (rev-vdW-DF2 was 50% off, and misses). The worst was four times too high, in a perfect layer that left its fragments no free site, and 3 more layers gave no value. The 10 chances that a precursor reacts at a collision were 4.2 decades off, too high in 8, which misses, and is no better than guessing one value for all (rev-vdW-DF2 was 4.0 decades off, too high in 8, and misses). About half of those references are our estimates from the dose that saturates a face, whereas the calculation is for its best site. The 12 chances that H₂ or CH₄ reacts at a collision with a metal were 1.6 decades off, too high in 12, which passes (rev-vdW-DF2 was 1.0 decades off, too high in 10, and passes). The 43 full layers' densities were 27% off, which misses. On metals the outcome was right for 42 of 43 molecules that react on heating, and 18 of 27 that leave whole, which misses. Another 5 of its slowest cases hadn't ended. No rate was checked for a precursor of Mo, Ru or Hf, on a native oxide, or for any precursor on a layer.", "In r²SCAN+rVV10, 39 bound states moved by 0.02 eV on average (1% of the binding), and by 0.2 eV at most. The tops of 34 fastest reactions moved by 0.11 eV (11% of the barrier): four were lower by 0.1 to 0.5 eV, and three were higher, the worst by 0.8 and 1.2 eV. Once a slower reaction's top fell by 0.5 eV, which made it the fastest. Both searches share their potentials and their rules for sites, so they can miss the same path.", "Outside the rates, energies are electronic ones, extrapolated to no smearing, with no zero-point, thermal or entropy terms and no spin–orbit coupling. They hold for this slab and coverage, and the slab's size wasn't varied for this case.", "The face is one ideal slab, without steps, defects or impurities other than any that its description names, and it carries one such molecule in each cell.", "These are calculated steps on ideal slabs, and no forecast of whether or where a film grows, even where the methods agree. A rule that we built on such steps called 22 of 50 published cases of selective deposition rightly (44%), where always saying “no selectivity” gets 25."], "binding": {"value": {"quantity": "adsorption energy, which is negative where it binds. With its sign turned it's the barrier to desorption, if none lies in the way of adsorption", "eV": {"r²SCAN+rVV10": -2.8, "optB88-vdW": -2.32, "rev-vdW-DF2": -2.51, "RPBE": -0.93}, "agreement": "The slab's 3 methods with dispersion agree on the sign, and span 0.48 eV, or 17% of r²SCAN+rVV10's value. RPBE, without dispersion, has the same sign as r²SCAN+rVV10."}, "relaxed_poses_above_the_lowest_in_r²SCAN+rVV10_eV": "0.00, 0.00, 0.15, 0.26, 0.92. These are the relaxations' own energies, before any search for a lower magnetic state.", "held_by": "10 bonds between its C and the face's Mo", "shortest_distances_Å": {"its C to the face's Mo": 2.19}, "its_most_stretched_bond": "C–C, by 5%", "states": {"the surface alone": {"bonded_neighbours_Å": {"Mo50": "10 Mo at 2.65 to 3.15", "Mo54": "10 Mo at 2.65 to 3.14"}, "bader_charges_e": {"Mo50": -0.07, "Mo54": -0.07}, "work_function_eV": 4.74, "d_band_centres_from_the_fermi_level_eV": {"Mo50": -0.34, "Mo54": -0.34}, "dipole_e_Å": 0.08}, "the free molecule": {"bonded_neighbours_Å": {"C65": "H71 1.08, C66 1.39, C70 1.39", "C68": "H74 1.08, C67 1.39, C69 1.39", "C70": "H76 1.08, C69 1.39, C65 1.39"}, "bader_charges_e": {"C65": -0.01, "C68": -0.01, "C70": -0.01}, "homo_lumo_gap_eV": {"r²SCAN+rVV10": 5.53}}, "the bound molecule": {"bonded_neighbours_Å": {"Mo50": "C68 2.21, C69 2.55, C67 2.61, 10 Mo at 2.72 to 3.16", "Mo54": "C70 2.19, C69 2.64, C65 2.65, 10 Mo at 2.72 to 3.22", "C65": "H71 1.09, C66 1.43, C70 1.45, Mo55 2.55, Mo54 2.65", "C68": "H74 1.08, C69 1.43, C67 1.46, Mo50 2.21", "C70": "H76 1.08, C65 1.45, C69 1.45, Mo54 2.19"}, "bader_charges_e": {"Mo50": 0.29, "Mo54": 0.29, "C65": -0.18, "C68": -0.19, "C70": -0.2, "sum over the atoms from the gas": -0.97}, "work_function_eV": 4.01, "dipole_e_Å": 0.51}}, "vibrations": {"method": "r²SCAN+rVV10, harmonic, with imaginary wavenumbers written as negative", "moving_atoms": "C6H6", "zero_point_energy_less_the_reactants_eV": -0.11, "wavenumbers_per_cm": [3156, 3155, 3152, 3091, 3090, 2885, 1427, 1387, 1376, 1365, 1327, 1276, 1130, 1109, 1075, 1025, 943, 939, 895, 885, 879, 854, 714, 674, 666, 611, 556, 541, 499, 489, 263, 244, 229, 147, 141, 88]}, "positions_Å": "Mo50 2.74 7.70 12.67; Mo51 1.76 10.31 12.60; Mo54 5.48 7.68 12.73; Mo55 4.55 10.25 12.67; C65 5.40 9.26 14.85; C66 4.25 10.09 14.85; C67 2.96 9.46 14.59; C68 2.80 8.04 14.85; C69 3.97 7.22 14.85; C70 5.29 7.81 14.91; H71 6.35 9.69 15.19; H72 4.29 11.07 15.30; H73 2.08 10.08 14.84; H74 1.88 7.67 15.31; H75 3.88 6.19 15.18; H76 6.09 7.25 15.38"}, "reactions": [{"sort": "scission of one of its C–H bonds", "equation": "C₆H₆ → C₆H₅* + H*, by C–H scission", "reacting_bonds": {"where_the_path's_search_began": "at a C bonded to two C and one H, over one Mo atom", "bonds_to_break": ["C67–H73"], "pairs_that_the_search_drew_together": ["H73–Mo51", "C67–Mo51"]}, "outcome": "One saddle was found on the path.", "values": [{"quantity": "barrier, from the bound molecule to the highest saddle", "eV": {"r²SCAN+rVV10": 0.93, "optB88-vdW": 0.89, "rev-vdW-DF2": 0.86, "RPBE": 0.91}, "agreement": "The slab's 3 methods with dispersion span 0.07 eV, or 8% of r²SCAN+rVV10's value."}, {"quantity": "energy of the highest saddle, from the reactants apart", "eV": {"r²SCAN+rVV10": -1.87, "optB88-vdW": -1.43, "rev-vdW-DF2": -1.65, "RPBE": -0.02}, "agreement": "The slab's 3 methods with dispersion agree on the sign, and span 0.44 eV, or 24% of r²SCAN+rVV10's value."}, {"quantity": "reaction energy with all the products on the surface, from the reactants apart", "eV": {"r²SCAN+rVV10": -2.82, "optB88-vdW": -2.3, "rev-vdW-DF2": -2.51, "RPBE": -0.86}, "agreement": "The slab's 3 methods with dispersion agree on the sign, and span 0.52 eV, or 18% of r²SCAN+rVV10's value. RPBE, without dispersion, has the same sign as r²SCAN+rVV10."}], "states": [{"state": "the path's start", "is": "a minimum", "energy_eV": -2.8, "lengths_Å": {"C67–H73": 1.11, "H73–Mo51": 2.28, "C67–Mo51": 2.47}, "bonded_neighbours_Å": {"Mo51": "C67 2.47, 10 Mo at 2.66 to 3.16", "C67": "H73 1.11, C68 1.46, C66 1.46, Mo51 2.47, Mo55 2.62, Mo50 2.62", "H73": "C67 1.11"}, "bader_charges_e": {"Mo51": 0.1, "C67": -0.28, "H73": 0.01, "sum over the atoms from the gas": -0.97}, "work_function_eV": 4.01, "dipole_e_Å": 0.51, "other_bonds_since_the_reactants": "Mo50–C67, Mo50–C68, Mo50–C69, Mo54–C65, Mo54–C69, Mo54–C70, Mo55–C65, Mo55–C66 and 1 more formed"}, {"state": "the saddle", "is": "a saddle", "energy_eV": -1.87, "lengths_Å": {"C67–H73": 1.67, "H73–Mo51": 1.81, "C67–Mo51": 2.14}, "imaginary_wavenumber_per_cm": 1106, "bonded_neighbours_Å": {"Mo51": "H73 1.81, C67 2.14, 10 Mo at 2.60 to 3.23", "C67": "C66 1.47, C68 1.47, Mo51 2.14, Mo55 2.46, Mo50 2.54", "H73": "Mo51 1.81"}, "bader_charges_e": {"Mo51": 0.32, "C67": -0.42, "H73": -0.16, "sum over the atoms from the gas": -1.22}, "work_function_eV": 4.1, "dipole_e_Å": 0.45, "other_bonds_since_the_reactants": "Mo50–C67, Mo50–C68, Mo50–C69, Mo54–C70, Mo55–C65, Mo55–C66 and Mo55–C67 formed"}, {"state": "the path's end", "is": "a minimum", "energy_eV": -2.82, "lengths_Å": {"C67–H73": 2.7, "H73–Mo51": 2.01, "C67–Mo51": 2.12}, "bonded_neighbours_Å": {"Mo51": "H73 2.01, C67 2.12, 10 Mo at 2.62 to 3.27", "C67": "C68 1.47, C66 1.47, Mo51 2.12, Mo50 2.45, Mo55 2.53", "H73": "Mo52 1.91, Mo51 2.01, Mo56 2.05"}, "bader_charges_e": {"Mo51": 0.47, "C67": -0.49, "H73": -0.48, "sum over the atoms from the gas": -1.65}, "work_function_eV": 4.18, "dipole_e_Å": 0.4, "other_bonds_since_the_reactants": "Mo50–C67, Mo50–C68, Mo50–C69, Mo52–H73, Mo54–C70, Mo55–C65, Mo55–C66, Mo55–C67 and 1 more formed"}], "vibrations_at_its_top": {"method": "r²SCAN+rVV10, harmonic, with imaginary wavenumbers written as negative", "moving_atoms": "C6H6", "zero_point_energy_less_the_reactants_eV": -0.28, "wavenumbers_per_cm": [3141, 3135, 3119, 3118, 3102, 1627, 1428, 1398, 1360, 1328, 1289, 1170, 1121, 1101, 981, 973, 935, 913, 862, 861, 710, 693, 652, 622, 569, 567, 515, 466, 435, 361, 251, 223, 159, 142, 99, -1105]}, "positions_Å": {"the saddle": "Mo50 6.38 -2.56 12.63; Mo51 5.36 0.09 12.67; Mo54 9.11 -2.59 12.77; Mo55 8.20 -0.01 12.61; C65 8.90 -0.86 14.91; C66 7.77 -0.02 14.76; C67 6.53 -0.65 14.30; C68 6.29 -2.03 14.78; C69 7.43 -2.85 14.97; C70 8.76 -2.29 14.98; H71 9.83 -0.43 15.28; H72 7.76 0.99 15.17; H73 5.41 0.59 14.40; H74 5.33 -2.31 15.19; H75 7.30 -3.86 15.37; H76 9.56 -2.88 15.42", "the path's end": "Mo50 6.39 -2.57 12.62; Mo51 5.35 0.04 12.75; Mo52 4.52 2.58 12.61; Mo54 9.12 -2.61 12.76; Mo55 8.21 -0.05 12.62; Mo56 7.29 2.57 12.59; C65 8.90 -0.96 14.94; C66 7.74 -0.16 14.76; C67 6.50 -0.81 14.32; C68 6.33 -2.19 14.78; C69 7.49 -2.99 14.93; C70 8.80 -2.39 14.96; H71 9.81 -0.51 15.32; H72 7.72 0.85 15.16; H73 5.80 1.74 13.73; H74 5.38 -2.54 15.17; H75 7.40 -4.01 15.29; H76 9.62 -2.96 15.39"}}], "rates": {"about": "Rates are by transition-state theory, from each named method's energies on r²SCAN+rVV10's structures, with a value for each temperature. The spread is the range of the methods' logarithms. rev-vdW-DF2 and optB88-vdW are close kin, so their agreement shows little. Gases are ideal, with their translation, rigid rotation, symmetry number and spin. Calculated vibrations are r²SCAN+rVV10's harmonic ones, of the whole molecule and of the surface's light atoms that it engages. A small imaginary one counts as real, and any under 50 cm⁻¹ is raised to that. Every site is taken to cover 0.2 nm², to match the calculated one, to ignore its neighbours and to trap each molecule that strikes it while it's empty. Desorption follows from that by detailed balance. “At once” marks a constant over kT/h, about 10¹³ s⁻¹, where this theory fails and no spread is given. A reaction's rate is how fast an unreacted site is converted for good, if that were its only reaction. A product can fall back until its by-product leaves, or until a further step uses it up, which is assumed to take a second. Only the time that a site spends unreacted is counted, so a rate can exceed that step's. An H atom that splits off an arriving molecule on a metal is assumed not to return. The rate includes the wait for a molecule, so it can't exceed the collisions, and methods that all reach that limit may still differ on the barrier. Tunnelling, other conformers and a weakly bound molecule's free gliding are left out, so the spread isn't the whole error. These are single steps on an ideal face, and not rates of growth.", "celsius": [150, 250, 350, 450], "gas_pressure_Pa": 10, "log10_collisions_with_a_site_per_second": [4.5, 4.4, 4.4, 4.3], "the_whole_molecule": {"vibrations": "calculated", "entropy_of_adsorption_J_per_mol_K_at_250_C_and_1_bar": -172, "desorption": {"log10_prefactor_per_second_at_250_C": 17.2, "arrhenius_activation_energy_eV_at_250_C": {"r²SCAN+rVV10": 2.82, "rev-vdW-DF2": 2.54, "optB88-vdW": 2.34}, "log10_rate_constant_per_second": {"r²SCAN+rVV10": [-16.5, -10.0, -5.7, -2.6], "rev-vdW-DF2": [-13.1, -7.3, -3.4, -0.6], "optB88-vdW": [-10.7, -5.3, -1.7, 0.8], "spread": [5.8, 4.7, 4.0, 3.4]}}, "log10_share_of_sites_taken_if_it_did_not_react": {"r²SCAN+rVV10": [0.0, 0.0, 0.0, 0.0], "rev-vdW-DF2": [0.0, 0.0, 0.0, 0.0], "optB88-vdW": [0.0, 0.0, 0.0, 0.0], "spread": [0.0, 0.0, 0.0, 0.0]}}, "reactions": [{"equation": "C₆H₆ → C₆H₅* + H*, by C–H scission", "note": "By r²SCAN+rVV10 at 150 °C its H could return within a second, so its rate holds only if that H is carried off.", "vibrations": "calculated", "over_its_transition_state_from_the_bound_molecule": {"log10_prefactor_per_second_at_250_C": 13.4, "arrhenius_activation_energy_eV_at_250_C": {"r²SCAN+rVV10": 0.8, "rev-vdW-DF2": 0.73, "optB88-vdW": 0.76}, "log10_rate_constant_per_second": {"r²SCAN+rVV10": [3.9, 5.7, 7.0, 7.9], "rev-vdW-DF2": [4.7, 6.4, 7.5, 8.4], "optB88-vdW": [4.4, 6.1, 7.3, 8.2], "spread": [0.8, 0.7, 0.5, 0.5]}}, "log10_reverse_rate_constant_per_second": {"r²SCAN+rVV10": [2.6, 4.7, 6.1, 7.2], "rev-vdW-DF2": [3.7, 5.6, 6.9, 7.8], "optB88-vdW": [3.5, 5.4, 6.8, 7.7], "spread": [1.1, 0.9, 0.8, 0.6]}, "log10_chance_that_a_colliding_molecule_reacts_before_it_leaves": {"r²SCAN+rVV10": [0.0, 0.0, 0.0, 0.0], "rev-vdW-DF2": [0.0, 0.0, 0.0, 0.0], "optB88-vdW": [0.0, 0.0, 0.0, 0.0], "spread": [0.0, 0.0, 0.0, 0.0]}, "log10_rate_per_site_per_second": {"r²SCAN+rVV10": [3.8, 4.4, 4.4, 4.3], "rev-vdW-DF2": [4.3, 4.4, 4.4, 4.3], "optB88-vdW": [4.1, 4.4, 4.4, 4.3], "spread": [0.5, 0.0, 0.0, 0.0]}}]}, "run_times": ["placing of the adsorbate's starts, by geometry alone: 3 s on 4 vCPUs (AMD EPYC).", "relaxations with a learned potential, and not DFT, 2 runs (76 atoms): 1 to 15 s each on one shared H100.", "anneals by molecular dynamics, and relaxations with a learned potential, and not DFT, 2 runs (76 atoms): 46 to 51 s each on one shared H100.", "search for poses with the learned potential PET-MAD-S 1.6.0 and D3 (76 atoms): 572 s on 16 vCPUs (AMD EPYC).", "r²SCAN+rVV10 relaxation, with the learned potential PET-MAD choosing the steps, 6 runs (64 to 76 atoms): 94 to 690 s each on 16 vCPUs (AMD EPYC, Intel Xeon).", "r²SCAN+rVV10 single point, with a search for lower electronic states, 5 runs (64 to 76 atoms): 466 to 917 s each on 16 vCPUs (AMD EPYC).", "r²SCAN+rVV10 relaxation of a molecule in the DFT code, with the learned potential PET-MAD choosing the steps (12 atoms): 21 s on 8 vCPUs (AMD EPYC).", "r²SCAN+rVV10 single point of a molecule in the DFT code, with a search for lower electronic states (12 atoms): 30 s on 8 vCPUs (AMD EPYC).", "search for the step's paths with the learned potential PET-MAD and D3(BJ) (76 atoms): 1,159 s on 16 vCPUs (AMD EPYC).", "r²SCAN+rVV10 search for saddles and their ends in the DFT code, with the learned potential PET-MAD choosing the steps (76 atoms): 4,498 s on 16 vCPUs (AMD EPYC).", "rev-vdW-DF2 single point of a molecule in the DFT code, with a search for lower electronic states (12 atoms): 15 s on 8 vCPUs (AMD EPYC).", "optB88-vdW single point of a molecule in the DFT code, with a search for lower electronic states (12 atoms): 15 s on 8 vCPUs (AMD EPYC).", "RPBE single point of a molecule in the DFT code, with a search for lower electronic states (12 atoms): 8 s on 8 vCPUs (AMD EPYC).", "rev-vdW-DF2 single point, with a search for lower electronic states, 2 runs (64 to 76 atoms): 312 to 401 s each on 16 vCPUs (AMD EPYC).", "optB88-vdW single point, with a search for lower electronic states, 2 runs (64 to 76 atoms): 311 to 429 s each on 16 vCPUs (AMD EPYC).", "RPBE single point, with a search for lower electronic states, 2 runs (64 to 76 atoms): 342 to 806 s each on 16 vCPUs (AMD EPYC, Intel Xeon).", "rev-vdW-DF2 single points on 3 structures in the DFT code, with a search for lower electronic states (76 atoms): 1,095 s on 16 vCPUs (AMD EPYC).", "optB88-vdW single points on 3 structures in the DFT code, with a search for lower electronic states (76 atoms): 1,067 s on 16 vCPUs (AMD EPYC).", "RPBE single points on 3 structures in the DFT code, with a search for lower electronic states (76 atoms): 1,068 s on 16 vCPUs (AMD EPYC).", "r²SCAN+rVV10 force constants by finite differences in the DFT code, 3 runs (76 atoms): 3,728 to 4,072 s each on 16 vCPUs (AMD EPYC, Intel Xeon).", "r²SCAN+rVV10 force constants by finite differences in the DFT code (12 atoms): 213 s on 8 vCPUs (AMD EPYC)."]}